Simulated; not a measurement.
{"formula": "LaAuSi2", "space_group": "Cmcm", "property": "plasma frequency and Fermi velocity", "method": {"name": "r²SCAN", "program": "The DFT code and BoltzTraP2 26.3.1", "known_error": "In our tests on 28 metals, its plasma frequencies missed the measured ones by 13% in the median and were mostly too high, most of all in the magnets Fe and FeSn, at 1.7 and 2.6 times the measured."}, "notes": ["BoltzTraP2 interpolated the bands from 4038 irreducible k-points. The sums over the Fermi surface are at 300 K, without spin–orbit coupling. The plasma frequency is Drude's, unscreened. All electrons are taken to have one mean free path λ, which isn't calculated. Correlations that make electrons heavier are left out."], "caution": "The crystal's structure or ground state is in some doubt; see the notes after the results.", "values": {"plasma_frequency_eV": 3.51, "rms_fermi_velocity_1e5_m_per_s": 5.73, "resistivity_times_mean_free_path_1e-16_ohm_m2": 24.9, "lowest_plasma_frequency_eV": 2.66, "highest_plasma_frequency_eV": 3.88, "resistivity_times_mean_free_path_along_best_axis_1e-16_ohm_m2": 20.3, "resistivity_times_mean_free_path_along_worst_axis_1e-16_ohm_m2": 39.1}, "structure": {"cell": {"a": 4.465, "b": 17.239, "c": 4.296}, "sites": [["La", "4c", 0, 0.1015, 0.25], ["Au", "4c", 0, 0.3233, 0.25], ["Si", "4c", 0, 0.4675, 0.25], ["Si", "4c", 0, 0.7532, 0.25]], "relaxed_in": "r²SCAN", "starting_structure": "a calculated one from the Alexandria database"}, "ground_state": {"method": "r²SCAN", "program": "dft", "energy_above_hull_meV_per_atom": 50, "magnetic_order": "none"}, "notes_on_the_results": {"notes": ["The plasma frequency is 3.88 eV along c, 3.84 along a and 2.66 along b, with a root mean square of 3.51. On their own k-mesh, these sums have 0.30 states per eV and atom at the Fermi level.", "The resistivity times λ is 20.3 × 10⁻¹⁶ Ω m² along a, 21.9 along c and 39.1 along b, with a harmonic mean of 24.9.", "The remaining notes are on the crystal's structure and ground state.", "Another structure of this formula, one built by analogy with a form of LaAgSi₂, in space group Cmcm too but with its atoms arranged differently, lies 5 meV per atom below the crystal."]}, "run_times": {"this_property": ["r²SCAN single point with band energies (8 atoms, 270 k-points, bands at 88 k-points): 17 s on 4 vCPUs (Intel Xeon).", "r²SCAN single point with band energies, 9 runs (8 atoms, 270 k-points): from 5 s (bands at 216 k-points) to 59 s (bands at 2,019 k-points) on 16 vCPUs, summing to 2.9 min.", "BoltzTraP2, band interpolation and Boltzmann transport, 4 runs (8 atoms, 5 bands): from 4 s (216 irreducible k-points) to 15 s (1,454 irreducible k-points) on 4 vCPUs (AMD EPYC), summing to 30 s.", "BoltzTraP2, band interpolation and Boltzmann transport (8 atoms, 5 bands, 4,038 irreducible k-points): 43 s on 32 vCPUs (AMD EPYC).", "Together these used 72 vCPU-minutes."]}}